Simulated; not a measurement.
{"formula": "MgTiCo2", "space_group": "Fm-3m", "property": "plasma frequency and Fermi velocity", "method": {"name": "r²SCAN", "program": "The DFT code and BoltzTraP2 26.3.1", "known_error": "In our tests on 28 metals, its plasma frequencies missed the measured ones by 13% in the median and were mostly too high, most of all in the magnets Fe and FeSn, at 1.7 and 2.6 times the measured."}, "notes": ["BoltzTraP2 interpolated the bands from 432 irreducible k-points. The sums over the Fermi surface are at 300 K, without spin–orbit coupling, averaged over magnetic domains. The plasma frequency is Drude's, unscreened. All electrons are taken to have one mean free path λ, which isn't calculated. Correlations that make electrons heavier are left out.", "These are the figures of the magnetic order that is given, and can change much with that order.", "The remaining notes are on the crystal's structure and ground state.", "r²SCAN puts the magnetic metals Cr, Fe and Co too low in energy beside many of their compounds, so one that has been made can seem unstable, most of all where that element is among its competing phases.", "r²SCAN can give a metal moments that are too large, or that the real one lacks, and can choose the wrong order."], "caution": "The crystal's structure or ground state is in some doubt; see the notes after the results.", "structure": {"cell": {"a": 5.955}, "sites": [["Mg", "4a", 0, 0, 0], ["Ti", "4b", 0.5, 0.5, 0.5], ["Co", "8c", 0.25, 0.25, 0.25]], "relaxed_in": "r²SCAN", "starting_structure": "a calculated one from the Alexandria database"}, "values": {"plasma_frequency_eV": 3.23, "rms_fermi_velocity_1e5_m_per_s": 3.69, "resistivity_times_mean_free_path_1e-16_ohm_m2": 19.0}, "ground_state": {"method": "r²SCAN", "program": "dft", "energy_above_hull_meV_per_atom": 86, "magnetic_order": "antiferromagnetic"}, "notes_on_the_results": {"notes": ["On their own k-mesh, these sums have 0.39 states per eV and atom at the Fermi level.", "The remaining notes are on the crystal's structure and ground state.", "Another structure of this formula, one from Alexandria in space group P4/mmm, lies 51 meV per atom below the crystal.", "In its magnetic order, a distortion strains the crystal by up to 1.6%, which is averaged out in the structure that is given."]}, "run_times": {"this_property": ["r²SCAN single point with band energies, 5 runs (8 atoms, 768 k-points, spin-polarised): from 8 s (bands at 84 k-points) to 28 s (bands at 320 k-points) on 16 vCPUs, summing to 77 s.", "BoltzTraP2, band interpolation and Boltzmann transport, 3 runs (8 atoms, 12 bands): from 5 s (84 irreducible k-points) to 7 s (432 irreducible k-points) on 4 vCPUs (AMD EPYC), summing to 17 s.", "Together these used 22 vCPU-minutes."]}}